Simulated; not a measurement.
{"formula": "Ge3N4", "space_group": "P31c", "property": "infrared spectrum", "method": {"name": "r²SCAN, from the harmonic vibrations at Γ and the Born charges", "program": "dft", "known_error": "In our tests of r²SCAN on 200 measured infrared and Raman lines of 41 crystals, half of the frequencies were within 1.6% and nine in ten within 7%, soft ones worst, but no intensity was compared with a measurement."}, "notes": ["By symmetry, the optical modes are 13A1 + 27E, seen in both Raman and infrared spectra; and 14A2, seen in neither.", "The lines are at their harmonic, transverse frequencies. Stability away from Γ wasn't calculated. Only some are described one by one, mostly the strongest. Intensities are areas, averaged over directions and for a mole of the formula as it's written. A relative one has the largest as 100. Brackets give the direction of the field that is absorbed. Only the main shares of the kinetic energy are given. A line with no motion named may still stretch bonds.", "The remaining notes are on the crystal's structure and ground state.", "The gap in r²SCAN is typically 20 to 30% too narrow, by our tests."], "values": {"infrared_active_lines": 40, "strongest_line_cm-1": 725, "its_intensity_km_per_mol": 2953, "total_intensity_km_per_mol": 7161, "highest_polar_longitudinal_frequency_cm-1": 909, "lines": [{"frequency_cm-1": 118, "symmetry": "E (⊥ c)", "relative_intensity": 0, "raman_active": true, "kinetic_energy": "Ge 80%, N 20%"}, {"frequency_cm-1": 315, "symmetry": "E (⊥ c)", "relative_intensity": 10, "raman_active": true, "kinetic_energy": "N 61%, Ge 39%"}, {"frequency_cm-1": 725, "symmetry": "E (⊥ c)", "relative_intensity": 100, "raman_active": true, "kinetic_energy": "N 86%", "motion": "stretches Ge–N"}, {"frequency_cm-1": 733, "symmetry": "A1 (∥ c)", "relative_intensity": 51, "raman_active": true, "kinetic_energy": "N 87%", "motion": "stretches Ge–N"}, {"frequency_cm-1": 746, "symmetry": "E (⊥ c)", "relative_intensity": 11, "raman_active": true, "kinetic_energy": "N 89%", "motion": "stretches Ge–N"}, {"frequency_cm-1": 761, "symmetry": "E (⊥ c)", "relative_intensity": 9, "raman_active": true, "kinetic_energy": "N 91%", "motion": "stretches Ge–N"}, {"frequency_cm-1": 765, "symmetry": "A1 (∥ c)", "relative_intensity": 18, "raman_active": true, "kinetic_energy": "N 89%", "motion": "stretches Ge–N"}, {"frequency_cm-1": 805, "symmetry": "E (⊥ c)", "relative_intensity": 8, "raman_active": true, "kinetic_energy": "N 92%", "motion": "stretches Ge–N"}, {"frequency_cm-1": 823, "symmetry": "E (⊥ c)", "relative_intensity": 7, "raman_active": true, "kinetic_energy": "N 95%", "motion": "stretches Ge–N"}, {"frequency_cm-1": 900, "symmetry": "E (⊥ c)", "relative_intensity": 0, "raman_active": true, "kinetic_energy": "N 96%", "motion": "stretches Ge–N"}], "all_absorbing_lines_cm-1": [118, 130, 141, 161, 164, 183, 203, 206, 210, 220, 237, 256, 263, 279, 299, 315, 338, 350, 359, 367, 390, 400, 405, 423, 725, 733, 746, 761, 765, 779, 787, 795, 805, 823, 823, 842, 871, 874, 883, 900], "their_relative_intensities": [0, 0, 0, 0, 0, 0, 0, 1, 1, 1, 2, 0, 1, 1, 6, 10, 0, 2, 0, 1, 1, 0, 2, 4, 100, 51, 11, 9, 18, 0, 3, 0, 8, 0, 7, 0, 0, 1, 0, 0]}, "structure": {"cell": {"a": 8.215, "c": 5.939}, "sites": [["Ge", "6c", 0.0823, 0.5115, 0], ["Ge", "6c", 0.0859, 0.8326, 0.2963], ["N", "2a", 0, 0, 0.2971], ["N", "2b", "1/3", "2/3", 0.9391], ["N", "6c", 0.0032, 0.6835, 0.0427], ["N", "6c", 0.0447, 0.3885, 0.2722]], "relaxed_in": "r²SCAN", "starting_structure": "a calculated one from the Materials Project"}, "ground_state": {"method": "r²SCAN", "program": "dft", "energy_above_hull_meV_per_atom": 0, "magnetic_order": "none"}, "notes_on_the_results": {"notes": ["The Born charges, as means over directions and each element's atoms, are 3.38 for Ge and −2.53 for N."]}, "run_times": {"this_property": ["r²SCAN DFPT Γ-point phonons, permittivity and Born charges with their ground state (28 atoms, 80 k-points, 96-point k-mesh for the field's response in a reduced basis): 41 min on 16 vCPUs (AMD EPYC)."]}}